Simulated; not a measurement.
{"formula": "Y4Nb2Sn3C3", "space_group": "C2/c", "property": "relaxed structure and formation energy", "method": {"name": "r²SCAN", "program": "dft", "known_error": "On alloys and other crystals with few anions or none in our tests, it missed measured formation enthalpies by 0.05 eV per atom and volumes by 1.5% on average. Its competing phases and elements may have used any of our builds. Put on one zero, their energies agreed within 0.13 meV per atom in nine of ten, but about one magnetic run in fifty ended in another state."}, "notes": ["A learned potential took the relaxation's first steps, and DFT finished it. No distortion of lower symmetry was looked for, except any that an order of spins or orbitals brings, so the crystal may be unstable against one.", "The values with spin–orbit coupling rest on a further run, with no atom moved. All the others leave it out.", "The hull is built from a list of measured and predicted phases of these elements, in the same method. Most of those were relaxed by a learned potential and then loosely by DFT, which in a few left the potential's cell as it was.", "In our tests the cohesive energies of 22 transition metals missed by 0.4 eV per atom on average, and a compound carries its elements' errors in proportion.", "The states at the Fermi level are averaged over about 0.1 eV.", "A label such as Y1 counts that element's sites, in the structure's order.", "Our list of phases has no other structure of this formula, so none was compared.", "r²SCAN puts grey tin, the reference for Sn, about 0.1 eV per atom too far below white tin, the metal (against the real difference in Mehl et al., arXiv:2010.07168). So a metal's formation energy can be about 0.1 eV too high for each Sn atom, as our fit to measured intermetallics also finds, with a wide scatter. That changes its energy above the hull only where elemental Sn is a competing phase."], "values": {"formation_energy_eV_per_atom": -0.661, "energy_above_hull_meV_per_atom": 82, "cohesive_energy_eV_per_atom": 5.82, "band_gap_eV": 0.0, "states_at_fermi_level_per_eV_per_atom": 0.38, "unenhanced_sommerfeld_coefficient_mJ_per_K2_per_mol_of_atoms": 0.9, "density_g_per_cm3": 6.59, "volume_Å3_per_atom": 19.62, "magnetic_order": "none", "formation_energy_with_spin_orbit_eV_per_atom": -0.661, "band_gap_with_spin_orbit_eV": 0.0, "states_at_fermi_level_with_spin_orbit_per_eV_per_atom": 0.38, "dimensions_of_bonding": 3, "is_polar": false, "nearest_neighbours_Å": {"Nb–C": 2.16, "Y–C": 2.47, "Sn–Sn": 2.97}, "neighbours": {"Y1 and Y2": "3 C at 2.47 to 2.55 Å, 3 Sn at 3.16 to 3.20 Å, 4 Nb at 3.19 to 3.62 Å and 5 Y at 3.38 to 3.62 Å", "Nb": "3 C (1 at 2.16, 1 at 2.18 and 1 at 2.24 Å), 1 Nb at 3.02 Å, 3 Sn (2 at 3.11 and 1 at 3.17 Å) and 8 Y at 3.19 to 3.62 Å", "Sn1 and Sn2": "2 Sn at 2.97 to 2.99 Å, 2 Nb at 3.11 to 3.17 Å and 4 Y at 3.16 to 3.20 Å", "C1": "2 Nb at 2.24 Å (180° apart) and 4 Y (2 at 2.47 and 2 at 2.48 Å) [CNb₂Y₄ octahedron, angles 85 to 95°]", "C2": "2 Nb at 2.16 and 2.18 Å (88° apart) and 4 Y (2 at 2.48, 1 at 2.54 and 1 at 2.55 Å) [CNb₂Y₄ octahedron, angles 83 to 102°]"}, "lowest_mixture_of_other_formulas": [{"formula": "YSn", "space_group": "Cmcm", "share_of_atoms": 0.444, "formation_energy_eV_per_atom": -0.853, "structure_is_by_analogy": true}, {"formula": "Nb6C5", "space_group": "C2/m", "share_of_atoms": 0.306, "formation_energy_eV_per_atom": -0.699, "structure_is_from": "the Materials Project"}, {"formula": "Y4C7", "space_group": "P2_1/c", "share_of_atoms": 0.153, "formation_energy_eV_per_atom": -0.451, "structure_is_from": "the Materials Project"}, {"formula": "Y4Sn2C", "space_group": "I4/mmm", "share_of_atoms": 0.097, "formation_energy_eV_per_atom": -0.835, "structure_is_from": "OQMD"}], "energy_above_that_mixture_meV_per_atom": 82}, "structure": {"cell": {"a": 10.479, "b": 6.099, "c": 15.171, "beta": 103.85}, "sites": [["Y", "8f", 0.1157, 0.0741, 0.0932], ["Y", "8f", 0.2129, 0.0888, 0.4068], ["Nb", "8f", 0.0625, 0.4126, 0.9273], ["Sn", "4e", 0, 0.8629, 0.25], ["Sn", "8f", 0.1416, 0.4421, 0.2469], ["C", "4c", 0.25, 0.25, 0], ["C", "8f", 0.074, 0.2777, 0.5002]], "relaxed_in": "r²SCAN", "before_relaxation": {"source": "a calculated one from the Open Quantum Materials Database", "space_group": "C2/c", "cell": {"a": 10.461, "b": 6.096, "c": 15.289, "beta": 103.63}, "sites": [["Y", "8f", 0.1152, 0.0744, 0.0923], ["Y", "8f", 0.2136, 0.0878, 0.4076], ["Nb", "8f", 0.0622, 0.413, 0.9272], ["Sn", "4e", 0, 0.8658, 0.25], ["Sn", "8f", 0.1446, 0.4365, 0.2471], ["C", "4c", 0.25, 0.25, 0], ["C", "8f", 0.0747, 0.2758, 0.5002]]}}, "notes_on_the_results": {"notes": ["Through its 3 C, each Y shares edges with 2 Y and 1 Nb, and corners with 5 Y (Y–C–Y 87 to 180°) and 4 Nb. Through its 3 C, Nb shares edges with 2 Y and 1 Nb, and corners with 8 Y and 1 Nb (Nb–C–Nb 180°). That count leaves out Sn.", "The formation energy is relative to hcp Y (ferromagnetic in r²SCAN, unlike the real metal; the moments lower that metal by about 40 meV per Y atom), bcc Nb, grey Sn and graphite.", "No lower state came from starting with parallel or opposed spins."]}, "run_times": {"relaxation_and_ground_state": ["The learned potential PET-MAD, first guess at the structure, which DFT may not use (24 atoms): 14 s on 4 vCPUs (Intel Xeon).", "r²SCAN single point, 11 runs: from 13 s (24 atoms, 24 k-points, spin-polarised) to 80 s (24 atoms, 72 k-points, spin-polarised, light settings) on 16 vCPUs, summing to 5.6 min.", "r²SCAN relaxation (24 atoms, 100 k-points, 5 steps): 43 s on 16 vCPUs (Intel Xeon).", "r²SCAN single point with band energies (24 atoms, 96 k-points, bands at 164 k-points): 83 s on 16 vCPUs (Intel Xeon).", "r²SCAN single point with density of states (24 atoms, 42 k-points, 336-point k-mesh for the density of states): 49 s on 16 vCPUs (Intel Xeon).", "r²SCAN+SOC single point with density of states (24 atoms, 42 k-points, 336-point k-mesh for the density of states): 1.7 min on 16 vCPUs (Intel Xeon).", "Together these used 2.7 vCPU-hours."]}}